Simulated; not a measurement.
{"formula": "La2NiCu3Sb4", "space_group": "P-4m2", "property": "Bader charges", "method": {"name": "r²SCAN, with Bader's analysis of the density", "program": "our DFT code", "known_error": "In our tests on over 100 crystals, our DFT code's and VASP's mean charges of an element differed by 0.01 e in the median, and by about 0.3 e at most, in perchlorates, where our DFT code's match a calculation with all the electrons."}, "notes": ["Sites are numbered by element in the order of the structure's list, and are given only where an element's atoms differ by 0.05 e or more.", "A Bader charge is not an oxidation state: in a salt it's usually smaller, and in an alloy it also counts how the atoms share the space.", "Our own script averages the atoms' charges, and gives any maximum of the density on a bond between two like atoms of a non-metal or metalloid to those atoms.", "Electrons between the atoms, as in an electride, count as an atom's unless the density has a maximum there.", "The values leave out spin–orbit coupling."], "values": {"mean_charges_e": {"La": 1.55, "Ni": -0.37, "Cu": -0.19, "Sb": -0.54}, "charges_of_unlike_sites_e": {"Cu1": -0.14, "Cu2": -0.22, "Sb1": -0.41, "Sb2": -0.4, "Sb3": -0.67}, "mean_basin_volumes_Å3": {"La": 23.2, "Ni": 15.9, "Cu": 15.4, "Sb": 26.6}}, "structure": {"cell": {"a": 4.568, "c": 10.299}, "sites": [["La", "2g", 0, 0.5, 0.2324], ["Ni", "1a", 0, 0, 0], ["Cu", "1b", 0.5, 0.5, 0], ["Cu", "2g", 0, 0.5, 0.6312], ["Sb", "1c", 0.5, 0.5, 0.5], ["Sb", "1d", 0, 0, 0.5], ["Sb", "2g", 0, 0.5, 0.8763]], "relaxed_in": "r²SCAN", "starting_structure": "a calculated one from the Alexandria database"}, "ground_state": {"method": "r²SCAN", "program": "our DFT code", "energy_above_hull_meV_per_atom": 86, "magnetic_order": "none"}, "run_times": {"this_property": ["Our DFT code, r²SCAN single point with Bader charges (10 atoms, 432 k-points): 91 s on 4 vCPUs (Intel Xeon)."]}}